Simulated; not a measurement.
{"material": "amorphous Ge₃₆Sb₆Te₅₈", "family": "chalcogenide glasses", "design": {"Ge": 36, "As": 0, "Sb": 6, "Si": 0, "Ga": 0, "chalcogens": {"Te": 100}}, "nominal_atomic_percent": {"Ge": 36, "Sb": 6, "Te": 58.0}, "method": "A learned potential (a NEP fitted to r²SCAN-D3) cooled 16 melts of about 400 atoms from 1400 K at 0.5 K/ps in LAMMPS. The melts were cooled under 0.1 GPa, which was then released. The densities and neighbours are the potential's, at 300 K, over the 10 that stayed amorphous. The mean coordination counts an atom's neighbours, which lie within 1.18 times the sum of the covalent radii. The neighbours are counted in the same way. The rest are means over small cells, which the potential quenched faster. r²SCAN-D3 in the DFT code relaxed the atoms without spin, in a cell whose volume the potential had set, and HSE06 was run on the result. A gap lies between a cell's highest filled and lowest empty levels at Γ. The gap without tail states leaves about four orbitals per hundred atoms out of each band. The formation energy is from the elements' crystals, with no correction. The quench is many orders of magnitude faster than any real melt's, and the glass has no hydrogen or pores, so a deposited film may be denser or lighter. This composition may crystallise or unmix when it is really melted. In tests r²SCAN-D3 lowered the potential's resting cells by 20 to 75 meV/atom, so the potential's structures are approximate.", "check_against_measurements": {"summary": "This method's density was compared with 44 bulk chalcogenide glasses. It was 5% low on average and 12% low at worst, and a change between any two was off by 4.4% (root mean square). Between like glasses of one series it did no better than keeping the volume of an atom constant. The error follows the composition, for a reason that is unchecked. Ge–As–Se glasses with at most 25% Ge and at least 60% Se were 6 to 10% too light and GeS₂ 12%, while selenides with 33 to 40% Ge were within 2%, glasses with Ga within about 3%, and tellurides 0 to 5% too light. The number density is the same quantity over the known mean mass, so it has the same errors. No deposited film was compared, and nor was any gap, formation energy or coordination number.", "properties": {"density": {"bar": "met", "least_change_taken_as_resolved": "13%"}, "number density": {"bar": "met", "least_change_taken_as_resolved": "13%"}}}, "density_g_per_cm3": {"mean": 5.559, "standard_error": 0.026}, "atoms_per_nm3": {"mean": 31.154, "standard_error": 0.143}, "mean_coordination": {"mean": 3.041, "standard_error": 0.025}, "formation_energy_ev_per_atom": {"mean": 0.038, "standard_error": 0.003}, "r2scan_gap_ev": {"mean": 0.365, "standard_error": 0.069}, "r2scan_gap_without_tail_states_ev": {"mean": 0.929, "standard_error": 0.006}, "hse06_gap_ev": {"mean": 0.566, "standard_error": 0.094}, "hse06_gap_without_tail_states_ev": {"mean": 1.212, "standard_error": 0.004}, "each_glass_density_g_per_cm3": [5.462, 5.717, 5.535, 5.61, 5.593, 5.608, 5.583, 5.55, 5.468, 5.467], "neighbours": {"Ge": {"Ge": {"number": 0.379, "distance_angstrom": 2.58}, "Sb": {"number": 0.02, "distance_angstrom": 2.763}, "Te": {"number": 3.323, "distance_angstrom": 2.757}}, "Sb": {"Ge": {"number": 0.121, "distance_angstrom": 2.763}, "Te": {"number": 3.642, "distance_angstrom": 2.977}}, "Te": {"Ge": {"number": 2.062, "distance_angstrom": 2.757}, "Sb": {"number": 0.377, "distance_angstrom": 2.977}, "Te": {"number": 0.104, "distance_angstrom": 2.953}}}, "small_cells": {"asked": 6, "relaxed": 6, "with_hse06": 6, "whose_relaxation_ended_early": 0, "with_crystalline_order": 0}, "run_times": ["a learned potential's quench at 0.5 K/ps in LAMMPS, 4 melts to a run, 4 runs (400 atoms): 7,089 to 7,245 s each on 4 vCPUs (Intel Xeon).", "a learned potential's quench of 6 small cells in LAMMPS (79 atoms): 246 s on 4 vCPUs (Intel Xeon).", "r²SCAN-D3 relaxation, 6 runs (79 to 82 atoms): 192 to 476 s each on 16 vCPUs (AMD EPYC, Intel Xeon).", "r²SCAN-D3 single point, 6 runs (79 to 82 atoms): 9 to 22 s each on 16 vCPUs (AMD EPYC, Intel Xeon).", "HSE06 single point, 6 runs (79 to 82 atoms): 30 to 93 s each on 16 vCPUs (AMD EPYC, Intel Xeon)."]}